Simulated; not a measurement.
{"formula": "WS2", "space_group": "P-6m2", "property": "large polarons", "method": {"name": "r²SCAN+rVV10, by Fröhlich's model and Feynman's solution of it, from the band masses, the Born charges and the vibrations at Γ, with the response to a field in r²SCAN", "program": "dft", "known_error": "In our tests on six simple semiconductors and halides, the electrons' coupling lay within 20% of the value that follows from measurements in five (listed by Devreese, arXiv:cond-mat/0004497) and was half of it in CuCl (whose measured phonon we took from memory), and holes, edges of d or f bands and compounds of Pb, Bi or Po weren't tested."}, "notes": ["Spin–orbit coupling is left out. Where an edge is made of the levels of W, other than s levels, it can change that carrier's mass severalfold, and the other values change with the mass.", "Masses are in electron masses, at the polar phonons' energy from each band edge, and α is the Fröhlich coupling. The model leaves out short-range forces, which can trap a carrier whatever its α.", "Here k is in the reciprocal vectors of the cell that is given.", "The remaining notes are on the crystal's structure and ground state.", "The gap in r²SCAN+rVV10 is typically 20 to 30% too narrow, by our tests.", "With spin–orbit coupling a gap in r²SCAN+rVV10 is usually too narrow, so it needn't be nearer the real one than the gap without."], "caution": "Some of these results are doubtful; see the notes after them.", "values": {"electron_frohlich_coupling": 0.002, "electron_polaron_binding_meV": 0.11, "electron_polaron_mass_m_e": 0.66, "hole_frohlich_coupling": 0.003, "hole_polaron_binding_meV": 0.12, "hole_polaron_mass_m_e": 0.88, "mean_longitudinal_polar_phonon_meV": 45}, "structure": {"cell": {"a": 3.168, "c": 6.833}, "sites": [["W", "1a", 0, 0, 0], ["S", "2h", "1/3", "2/3", 0.2288]], "relaxed_in": "r²SCAN+rVV10", "starting_structure": "a calculated one from the Alexandria database"}, "ground_state": {"method": "r²SCAN+rVV10", "program": "dft", "energy_above_hull_meV_per_atom": 24, "magnetic_order": "none"}, "notes_on_the_results": {"notes": ["ε∞ is 9.35 and ε₀ is 9.37, and 1/ε∞ − 1/ε₀, as a mean over directions, is 0.000165. The longitudinal polar modes that screen most lie between 44 and 54 meV.", "Electrons, at a point near k = (0.17, 0.17, 0): the conductivity mass is 0.66, and α uses ⟨√m⟩² = 0.66. Summed over the polar modes, α is 0.00, and with a mean phonon of 45 meV the length √(ħ/2mω) is 11.3 Å. The polaron is bound by 0.11 meV, and its mass is 0.66. Another valley at K, 0.06 eV further from the gap, is left out.", "Holes, at A: the conductivity mass is 0.88, and α uses ⟨√m⟩² = 0.90. Summed over the polar modes, α is 0.00, and with a mean phonon of 45 meV the length √(ħ/2mω) is 9.7 Å. The polaron is bound by 0.12 meV, and its mass is 0.88.", "In this method a strain lowers the structure's energy, so it is mechanically unstable, and these values are for it undistorted.", "With so narrow a calculated gap, ε∞ and a light band's mass can be far off, and the polarons' values with them.", "The remaining notes are on the crystal's structure and ground state.", "The crystal lies 24 meV per atom above another structure of this formula, a measured one (COD 9012191) in space group P6_3/mmc."]}, "run_times": {"this_property": ["r²SCAN+rVV10 finite-difference Γ-point phonons with their ground state (3 atoms, 324 k-points): 20 s on 4 vCPUs (AMD EPYC).", "r²SCAN DFPT permittivity and Born charges with their ground state (3 atoms, 324 k-points, further k-points of its own for the field's response): 16 s on 4 vCPUs (AMD EPYC).", "r²SCAN+rVV10 single point with band energies, 5 runs (3 atoms, 196 k-points): from 5 s (bands at 42 k-points) to 6 s (bands at 99 k-points) on 4 vCPUs (AMD EPYC), summing to 26 s.", "Together these used 4.1 vCPU-minutes."]}}